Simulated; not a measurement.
{"formula": "C12H11ClN4O", "space_group": "P-1", "property": "electric field gradients and quadrupole couplings", "method": {"name": "r²SCAN+rVV10", "program": "dft", "known_error": "In our tests on 74 crystals, 83 quadrupole couplings of various elements lay typically 10% from the measured ones, and within 25% four times in five, though small ones can be far off."}, "notes": ["The gradients are for atoms at rest. Vzz is the tensor's principal value of largest size. A coupling is the size of eQVzz/h, for the isotope's tabulated quadrupole moment Q (Stone, IAEA, INDC(NDS)-0833, 2021). A site's number counts its element's sites in the structure's order.", "Our tests had no ²H, and no ¹⁴N in a molecule. Where water or a CH₃, NH₃ or NH₄ group turns, a measured coupling is an average, and can be far smaller.", "The remaining notes are on the crystal's structure and ground state.", "In a crystal of molecules, the gap in r²SCAN+rVV10 was typically 35 to 45% narrower than by G₀W₀ in our tests."], "structure": {"cell": {"a": 7.037, "b": 7.991, "c": 10.477, "alpha": 84.51, "beta": 82.93, "gamma": 78.88}, "sites": [["C", "2i", 0.0043, 0.1225, 0.1194], ["C", "2i", 0.0689, 0.2299, 0.018], ["C", "2i", 0.0641, 0.6646, 0.056], ["C", "2i", 0.1941, 0.8812, 0.8522], ["C", "2i", 0.2504, 0.3147, 0.4155], ["C", "2i", 0.262, 0.666, 0.0273], ["C", "2i", 0.263, 1.0008, 0.7437], ["C", "2i", 0.2712, 0.7898, 0.3759], ["C", "2i", 0.3266, 0.7743, 0.926], ["C", "2i", 0.3901, 0.3525, 0.591], ["C", "2i", 0.4364, 0.7562, 0.4482], ["C", "2i", 0.4388, 0.8276, 0.5696], ["H", "2i", 0.0258, 0.5633, 0.6075], ["H", "2i", 0.0136, 0.5817, 0.1356], ["H", "2i", 0.0861, 0.2967, 0.2732], ["H", "2i", 0.1078, 0.0367, 0.1754], ["H", "2i", 0.1631, 0.9557, 0.5673], ["H", "2i", 0.1578, 0.1202, 0.7388], ["H", "2i", 0.2236, 0.2299, -0.0053], ["H", "2i", 0.2896, 0.7239, 0.2862], ["H", "2i", 0.366, 0.5827, 0.0841], ["H", "2i", 0.4041, 0.0276, 0.7597], ["H", "2i", 0.4809, 0.776, 0.9027], ["O", "2i", 0.1154, 0.8844, 0.4068], ["N", "2i", 0.0934, 0.3576, 0.3519], ["N", "2i", 0.2364, 0.391, 0.5288], ["N", "2i", 0.2809, 0.9319, 0.6183], ["N", "2i", 0.4047, 0.2078, 0.3651], ["Cl", "2i", 0.3653, 0.4517, 0.7356]], "relaxed_in": "r²SCAN+rVV10", "starting_structure": "a measured one from the Crystallography Open Database"}, "values": {"sites": {"C1": {"Vzz_1e21_V_per_m2": 2.82, "asymmetry": 0.15}, "C2": {"Vzz_1e21_V_per_m2": 2.93, "asymmetry": 0.2}, "C3": {"Vzz_1e21_V_per_m2": 3.04, "asymmetry": 0.08}, "C4": {"Vzz_1e21_V_per_m2": 2.77, "asymmetry": 0.37}, "C5": {"Vzz_1e21_V_per_m2": 2.69, "asymmetry": 0.34}, "C6": {"Vzz_1e21_V_per_m2": 3.0, "asymmetry": 0.15}, "C7": {"Vzz_1e21_V_per_m2": 3.06, "asymmetry": 0.5}, "C8": {"Vzz_1e21_V_per_m2": 4.47, "asymmetry": 0.27}, "C9": {"Vzz_1e21_V_per_m2": 2.9, "asymmetry": 0.16}, "C10": {"Vzz_1e21_V_per_m2": -3.5, "asymmetry": 0.02}, "C11": {"Vzz_1e21_V_per_m2": 0.46, "asymmetry": 0.64}, "C12": {"Vzz_1e21_V_per_m2": 2.93, "asymmetry": 0.28}, "H1": {"Vzz_1e21_V_per_m2": 3.02, "asymmetry": 0.2, "isotope": "2H", "quadrupole_coupling_size_MHz": 0.209, "highest_NQR_line_MHz": 0.167}, "H2": {"Vzz_1e21_V_per_m2": 2.89, "asymmetry": 0.06, "isotope": "2H", "quadrupole_coupling_size_MHz": 0.2, "highest_NQR_line_MHz": 0.153}, "H3": {"Vzz_1e21_V_per_m2": 3.69, "asymmetry": 0.15, "isotope": "2H", "quadrupole_coupling_size_MHz": 0.255, "highest_NQR_line_MHz": 0.201}, "H4": {"Vzz_1e21_V_per_m2": 2.83, "asymmetry": 0.06, "isotope": "2H", "quadrupole_coupling_size_MHz": 0.196, "highest_NQR_line_MHz": 0.15}, "H5": {"Vzz_1e21_V_per_m2": 3.12, "asymmetry": 0.17, "isotope": "2H", "quadrupole_coupling_size_MHz": 0.216, "highest_NQR_line_MHz": 0.171}, "H6": {"Vzz_1e21_V_per_m2": 2.7, "asymmetry": 0.05, "isotope": "2H", "quadrupole_coupling_size_MHz": 0.187, "highest_NQR_line_MHz": 0.142}, "H7": {"Vzz_1e21_V_per_m2": 2.89, "asymmetry": 0.06, "isotope": "2H", "quadrupole_coupling_size_MHz": 0.2, "highest_NQR_line_MHz": 0.153}, "H8": {"Vzz_1e21_V_per_m2": 2.5, "asymmetry": 0.06, "isotope": "2H", "quadrupole_coupling_size_MHz": 0.172, "highest_NQR_line_MHz": 0.132}, "H9": {"Vzz_1e21_V_per_m2": 2.87, "asymmetry": 0.06, "isotope": "2H", "quadrupole_coupling_size_MHz": 0.199, "highest_NQR_line_MHz": 0.152}, "H10": {"Vzz_1e21_V_per_m2": 2.73, "asymmetry": 0.06, "isotope": "2H", "quadrupole_coupling_size_MHz": 0.188, "highest_NQR_line_MHz": 0.144}, "H11": {"Vzz_1e21_V_per_m2": 2.87, "asymmetry": 0.07, "isotope": "2H", "quadrupole_coupling_size_MHz": 0.199, "highest_NQR_line_MHz": 0.152}, "O": {"Vzz_1e21_V_per_m2": -17.2, "asymmetry": 0.11, "isotope": "17O", "quadrupole_coupling_size_MHz": 10.6, "highest_NQR_line_MHz": 3.18}, "N1": {"Vzz_1e21_V_per_m2": -6.88, "asymmetry": 0.35, "isotope": "14N", "quadrupole_coupling_size_MHz": 3.4, "highest_NQR_line_MHz": 2.85}, "N2": {"Vzz_1e21_V_per_m2": -6.61, "asymmetry": 0.57, "isotope": "14N", "quadrupole_coupling_size_MHz": 3.27, "highest_NQR_line_MHz": 2.92}, "N3": {"Vzz_1e21_V_per_m2": -6.76, "asymmetry": 0.55, "isotope": "14N", "quadrupole_coupling_size_MHz": 3.34, "highest_NQR_line_MHz": 2.97}, "N4": {"Vzz_1e21_V_per_m2": -6.85, "asymmetry": 0.66, "isotope": "14N", "quadrupole_coupling_size_MHz": 3.38, "highest_NQR_line_MHz": 3.1}, "Cl": {"Vzz_1e21_V_per_m2": 34.0, "asymmetry": 0.17, "Vzz_axis": "towards a neighbouring C", "isotope": "35Cl", "quadrupole_coupling_size_MHz": 67.1, "highest_NQR_line_MHz": 33.7}}}, "ground_state": {"method": "r²SCAN+rVV10", "program": "dft", "energy_above_hull_meV_per_atom": 227, "magnetic_order": "none"}, "notes_on_the_results": {"notes": ["By Löwdin's projections, Cl's p orbital along the axis of Vzz holds 1.28 electrons, and the two across it 1.92 each on average. These counts move charge from anions to cations, so they compare only between sites with like neighbours, and to about 0.03 electron. In our tests such counts followed large changes of a gradient, but not always those of about 10%."]}, "run_times": {"this_property": ["r²SCAN+rVV10 single point with electric field gradients (58 atoms, 72 k-points): 12 s on 16 vCPUs (AMD EPYC).", "r²SCAN+rVV10 single point (58 atoms, 72 k-points): 20 s on 16 vCPUs (AMD EPYC).", "Together these used 8.5 vCPU-minutes."]}}